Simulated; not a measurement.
{"formula": "GeSi", "space_group": "F-43m", "property": "a dopant's or impurity's charge states, levels and formation energy", "of": {"defect": "interstitial K"}, "series": ["Guests between the atoms in GeSi (F-43m)", "K between the atoms in different crystals"], "results": {"r²SCAN": {"method": {"name": "r²SCAN supercell at one k-point, searched from several starting structures in PBEsol, corrected for its size, and set against HSE06's band edges, with the energies of the states that are stable or nearly so from a larger supercell of 128 atoms at four k-points", "program": "VASP 6.6.1 for the supercells and the alignment of the band edges, and our DFT code for the host's permittivities, gap in HSE06 and competing phases, with our own scripts for the search, the relaxations and the size correction", "known_error": "As it's run here, against 10 measured levels of interstitials (all in Si or Ge), this method was 0.08 eV off on average, or 7% of the gap (18% at worst), where guessing mid-gap is 27% off. Any that it didn't find in the gap (2) count as at its edge. That passed our mark. The tests of the method as it's run here weren't blind: the calculation, and our rules for which values count, were refined after results on those cases had been seen, though nothing was fitted to them. Formation energies were checked only for 8 interstitial 3d metals in Si, and were 0.43 eV (16%) from measured ones on average, and mostly too low.", "formation_energies": "They are VASP's, all shifted by under 0.01 eV, which is our DFT code's difference from it on single points at a charge of +1, each with its own elements. That is because VASP's PAW files here are lighter."}, "values": {"host_band_gap_in_HSE06_eV": 1.09, "stable_charges": [1, 0], "transition_levels": [{"charges": "+1/0", "rests_on": "a hydrogen-like model with r²SCAN's band mass", "above_valence_band_eV": 1.07, "below_conduction_band_eV": 0.02, "kind": "shallow donor"}], "formation_energy_with_fermi_level_at_valence_band_top_eV": {"+1": 3.87, "0": 4.94}, "formation_energy_with_fermi_level_in_mid_gap_eV": 4.42, "growth_for_these_energies": {"favours_the_defect": "most", "chemical_potentials_from_elements_at_0_K_eV": {"K": -0.58}, "in_equilibrium_with": ["the phases into which the crystal would decompose, in its place", "elemental Ge", "solid KGe from the Materials Project"]}}, "bader_charges": {"method": "Bader's partition of r²SCAN's density in our DFT code, on VASP's structures and spins, in units of e. They are usually much smaller than formal charges.", "by_the_cell's_charge": {"+1": {"guest": 0.53, "nearest_neighbours": [{"element": "Ge", "count": 6, "mean_charge": -0.33, "in_the_perfect_crystal": -0.34}, {"element": "Si", "count": 4, "mean_charge": 0.17, "in_the_perfect_crystal": 0.34}]}}}, "second_code": {"method": "Our DFT code repeated the stable states in r²SCAN as single points on VASP's structures and spins, with its own PAW files and its own energies of the elements. It then searched each for a lower electronic state, with the spin free and the atoms held. The structures, the band edges, any change in a larger supercell and any hydrogen-like estimate are taken from the first calculation, so those aren't checked.", "formation_energy_from_the_elements_in_mid_gap": {"VASP_eV": 3.84, "dft_eV": 3.84, "difference_as_percent": 0.1}, "search_by_charge": {"+1": "It found no state more than 0.05 eV lower."}}}, "HSE06": {"method": {"name": "HSE06 supercell at one k-point, with the atoms relaxed from where r²SCAN left them after a search in PBEsol, and corrected for its size, with r²SCAN's changes of energy in a larger supercell of 128 atoms at four k-points", "program": "Our DFT code, after the semilocal runs in VASP 6.6.1, with our own scripts for the search, the relaxations and the size correction", "known_error": "As it's run here, against 9 measured levels of interstitials (all in Si or Ge), this method was 0.13 eV off on average, or 12% of the gap (28% at worst), where guessing mid-gap is 26% off. Any that it didn't find in the gap (2) count as at its edge. That missed our pass mark, since it lacked over a fifth of the levels. It gave no value for 1 more. The tests of the method as it's run here weren't blind: the calculation, and our rules for which values count, were refined after results on those cases had been seen, though nothing was fitted to them."}, "values": {"host_band_gap_eV": 1.09, "stable_charges": [1, 0], "transition_levels": [{"charges": "+1/0", "rests_on": "a hydrogen-like model with r²SCAN's band mass", "above_valence_band_eV": 1.07, "below_conduction_band_eV": 0.02, "kind": "shallow donor"}]}}, "DD-RSH-CAM": {"method": {"name": "DD-RSH-CAM supercell at one k-point, with the atoms relaxed from where r²SCAN left them after a search in PBEsol, and corrected for its size, with r²SCAN's changes of energy in a larger supercell of 128 atoms at four k-points", "program": "Our DFT code, after the semilocal runs in VASP 6.6.1, with our own scripts for the search, the relaxations and the size correction", "known_error": "As it's run here, against 9 measured levels of interstitials (all in Si or Ge), this method was 0.23 eV off on average, or 20% of the gap (54% at worst), and mostly too high, where guessing mid-gap is 26% off. Any that it didn't find in the gap (2) count as at its edge. That missed our pass mark, since it lacked over a fifth of the levels. It gave no value for 1 more. The tests of the method as it's run here weren't blind: the calculation, and our rules for which values count, were refined after results on those cases had been seen, though nothing was fitted to them."}, "values": {"host_band_gap_eV": 1.01, "stable_charges": [1, 0], "transition_levels": [{"charges": "+1/0", "rests_on": "a hydrogen-like model with r²SCAN's band mass", "above_valence_band_eV": 0.99, "below_conduction_band_eV": 0.02, "kind": "shallow donor"}]}}}, "agreement": "The functionals r²SCAN, HSE06 and DD-RSH-CAM agree that this defect can turn positive (a donor level), and that it is stable at a charge of +1 and 0. A level counts here however deep it is, and needn't dope the crystal. The one level that can be compared is (+1/0): r²SCAN, HSE06 and DD-RSH-CAM make it shallow by the same hydrogen-like model, and differ by under 1% of the gap. These results aren't independent: the hybrids start from r²SCAN's structures and spins, or from each other's, and try no other charge, and r²SCAN takes HSE06's band edges.", "formation_energy_from_the_elements_in_mid_gap": {"about": "The guest comes from its element at 0 K, and any atom that it replaces returns to its own, so no compound limits their chemical potentials. The Fermi level is in the middle of HSE06's gap, and each method has its own lowest charge there. The elements have r²SCAN's structures and magnetic orders in each method, but for weak moments and moves worth under 0.05 eV, and any change that r²SCAN found in a larger supercell is added in each. Unless it's noted otherwise, the r²SCAN and rev-vdW-DF2 values are VASP's, shifted by our DFT code's difference from it on single points in r²SCAN. The HSE06 value comes from the same code and supercells as its levels, with no dispersion forces. The rev-vdW-DF2 value comes from single points in VASP on r²SCAN's structures and spins, at each charge within 0.5 eV of the lowest in r²SCAN. HSE06's and rev-vdW-DF2's formation energies haven't been checked against measurements.", "r²SCAN": {"program": "VASP, shifted towards our DFT code", "charge": 1, "energy_eV": 3.84}, "HSE06": {"program": "our DFT code", "charge": 1, "energy_eV": 3.97, "by_charge_with_fermi_level_at_valence_band_top_eV": {"+1": 3.43}}, "rev-vdW-DF2": {"program": "VASP, shifted towards our DFT code", "charge": 1, "energy_eV": 3.58}, "agreement": {"on_the_sign": "they agree", "spread_eV": 0.39, "spread_as_percent_of_the_mean_size": 10}}, "explaining_quantities": {"about": "These are for the first supercell, and the charges that came out stable, except those whose energy is only an estimate. Each functional relaxes from the last one's structure, and stops once it's predicted to gain under 8 meV more (16 in r²SCAN, after its first step), so distances may be a few hundredths of an Å off its own minimum, or still the last one's. One k-point can split bonds that should be equal, by as much as 6% for a soft centre in a narrow gap, and so a splitting of that size doesn't show a real distortion. A guest's move off its site may be false too. Orbitals are Kohn–Sham ones at the supercell's one k-point, which misses the band edges, and count from that functional's own valence-band top with no correction for the cell's charge, so they aren't transition levels. The nearest atoms needn't all be bonded.", "host_band_edges_on_r²SCAN's_structure_with_the_mean_potentials_aligned": {"r²SCAN": {"valence_band_top_eV": 0.0, "conduction_band_bottom_eV": 0.78}, "HSE06": {"valence_band_top_eV": -0.21, "conduction_band_bottom_eV": 0.89}}, "host_static_permittivity_in_r²SCAN_principal_values": [13.0, 13.0, 13.0], "r²SCAN": {"moments_and_shares": "within VASP's atomic spheres", "by_charge": {"+1": {"no_atom_moved_in_this_functional": true, "nearest_atoms_Å": {"Si": [2.59, 2.59, 2.6, 2.61], "Ge": [2.86, 2.86, 2.86, 2.86, 2.86, 2.87]}, "largest_move_of_a_host_atom_Å": 0.21, "the_cell's_moment_μB": 0, "highest_filled_orbital": {"eV": -0.23, "percent_on_the_guest": 1}, "lowest_empty_orbital": {"eV": 1.15, "percent_on_the_guest": 4}}}}, "HSE06": {"moments_and_shares": "Hirshfeld's and Voronoi's, in our DFT code", "by_charge": {"+1": {"nearest_atoms_Å": {"Si": [2.58, 2.59, 2.6, 2.6], "Ge": [2.87, 2.87, 2.87, 2.87, 2.87, 2.87]}, "largest_move_of_a_host_atom_Å": 0.2, "the_cell's_moment_μB": 0, "highest_filled_orbital": {"eV": -0.31, "percent_on_the_guest": 1}, "lowest_empty_orbital": {"eV": 1.49, "percent_on_the_guest": 2}}}}, "DD-RSH-CAM": {"moments_and_shares": "Hirshfeld's and Voronoi's, in our DFT code", "by_charge": {"+1": {"no_atom_moved_in_this_functional": true, "nearest_atoms_Å": {"Si": [2.59, 2.59, 2.6, 2.61], "Ge": [2.86, 2.86, 2.86, 2.86, 2.86, 2.87]}, "largest_move_of_a_host_atom_Å": 0.21, "the_cell's_moment_μB": 0, "highest_filled_orbital": {"eV": -0.28, "percent_on_the_guest": 1}, "lowest_empty_orbital": {"eV": 1.39, "percent_on_the_guest": 2}}}}}, "structure": {"host": {"relaxed_in": "r²SCAN", "relaxed_by": "our DFT code", "cell": {"a": 5.547}, "sites": [["Ge", "4a", 0, 0, 0], ["Si", "4c", 0.25, 0.25, 0.25]], "starting_structure": "a calculated one from the Materials Project"}, "defect_in_r²SCAN": {"supercell_vectors_Å": [[-8.32, 0.0, 8.32], [0.0, 8.32, 8.32], [-8.32, 8.32, 0.0]], "the_16_nearest_atoms_from_the_guest_by_charge_Å": {"+1": [["Si", 1.49, 1.5, -1.49], ["Si", -1.49, 1.51, 1.49], ["Si", -1.51, -1.5, -1.51], ["Si", 1.51, -1.5, 1.51], ["Ge", 0.0, -2.86, 0.0], ["Ge", 0.01, 0.0, 2.86], ["Ge", 2.86, 0.0, 0.01], ["Ge", -2.86, 0.01, -0.01], ["Ge", -0.01, 0.01, -2.86], ["Ge", 0.0, 2.87, 0.0], ["Si", 1.39, -4.17, -1.4], ["Si", -4.18, -1.38, 1.4], ["Si", -1.4, -4.17, 1.4], ["Si", 4.18, -1.39, -1.4], ["Si", 1.39, -1.38, -4.18], ["Si", -1.4, -1.38, 4.18]]}}}, "notes": {"on all the methods": ["Charges from +1 to −1 were calculated, in a supercell of 54 atoms whose images lie 11.8 Å apart. There, at one mean-value k-point, away from Γ, VASP relaxed 20 defect structures with PBEsol, and then, with r²SCAN, the best at each charge that the defect held. A relaxation stops, often at its first step in the second functional, once it is predicted to gain under 4 meV more in the first or 8 meV in the second (16 after its first step), and that gain is counted. One that runs out of steps may have up to 50 meV left. The size correction (after Kumagai and Oba) uses a static permittivity of 13.0. Of the structures in PBEsol, 12 began from random places, at a charge of +1. Where PBEsol left other forms near the best there, the lowest few were relaxed in r²SCAN too. That stage found no clearly lower state that is counted.", "Only its likeliest places and some random ones were calculated, so a lower one may have been missed.", "A guest that takes a host atom's site, and leaves that atom between the others, can count as this defect too, but the search often misses such forms. The values aren't compared with those of the two as separate defects, which may cost less.", "Only the nearest neighbours are listed, so longer bonds may be left out.", "Every value leaves out spin–orbit coupling, which in r²SCAN narrows the host's gap by 0.06 eV (7%).", "The host was relaxed with its symmetry kept. On a coarser k-mesh that both codes took, VASP's gap with the supercell's PAW files differs from our DFT code's in HSE06 by +0.009 eV (+0.9%), and in DD-RSH-CAM by +0.058 eV (+5.8%). The conduction-band bottom is set by our DFT code's gap, so depths below it from VASP's cells would change by as much against VASP's own.", "DD-RSH-CAM's share of exact exchange comes from the electronic permittivity in r²SCAN, and wasn't made self-consistent. Fitted to the screening in the random-phase approximation on r²SCAN's bands, its inverse range is 1.22 Å⁻¹.", "The search can still miss a lower structure. In 91 settled defects of a random sample, twelve further random starting structures at each charge that they held lowered the least energy at some Fermi level by over 0.1 eV in 11, in r²SCAN's first supercell. The median of those falls was 0.4 eV (17% of the gap), and the largest 1.9 eV. Counting unstable charges too, 27 of 424 states fell by over 0.1 eV. This record's values include no such further random structures.", "To scale any error here, 0.1 eV is 9.1% of this crystal's gap in HSE06. The tests and other runs of ours that the methods' notes cite mostly used earlier builds of the programs."], "on r²SCAN": ["Aligned by the mean electrostatic potential, HSE06's valence-band top lies 0.21 eV below r²SCAN's, and its conduction-band bottom 0.11 eV above r²SCAN's, whose gap is 0.78 eV with the supercell's settings. Unless it is said below, a deep level stays put while those edges move, so its depth changes by that edge's shift.", "With r²SCAN, VASP also relaxed the states that are stable or nearly so in a larger supercell, of 128 atoms whose images lie 15.7 Å apart, and corrected them likewise. That changed their energies by −0.09 eV at +1. In that cell they and the perfect crystal were last relaxed with four k-points in place of one, which by itself changed their energies by up to 0.01 eV. The results include those changes, while the structures are the first cell's. Any other charge takes the change of the nearest one that was repeated. Counting from the valence-band top, the first cell alone gave (+1/0) shallow, about 0.022 eV from the conduction-band bottom by a hydrogen-like model.", "The level (+1/0) is shallow: no deeper state of its electron was found by a search that began in PBEsol, and a hydrogen-like model with a calculated band mass of 0.28 free-electron masses binds it by roughly 0.022 eV.", "At a charge of +1, it has 4 Si at 2.60 Å and 6 Ge at 2.86 Å.", "These energies put the crystal 14 meV per atom above its competing phases of other formulas, which is within the functional's error, so it is taken as level with them, which narrows the chemical potentials' range or fixes them. From its element at 0 K, whatever else that would form, it costs 0.58 eV less.", "The chemical potentials rest on energies at 0 K in r²SCAN, by our DFT code, of the elements, the host and any competing phases, each relaxed within its symmetry and searched for lower magnetic states in small cells. Those phases were picked from lists of known and predicted crystals by earlier calculations and learned potentials' estimates, so one may have been missed. Unmeasured cells that seem to be only the host with a little of the guest weren't counted."], "on HSE06": ["Our DFT code then relaxed the perfect cell and two of the defect's structures in HSE06, on the same lattice. The perfect cell's atoms hardly moved. The valence-band top is the perfect cell's highest level, moved by HSE06's step from its k-point to the true top, and the gap of 1.1 eV is HSE06's by our DFT code.", "At each structure's end our DFT code searched for a lower electronic state, with the net spin free. The atoms were held in that search, so it can miss a state that is lower only once they have moved. For the states that count it found none more than 0.03 eV lower.", "With r²SCAN, VASP also relaxed the states that are stable or nearly so in a larger supercell, of 128 atoms whose images lie 15.7 Å apart, and corrected them likewise. That changed their energies by −0.09 eV at +1. In that cell they and the perfect crystal were last relaxed with four k-points in place of one, which by itself changed their energies by up to 0.01 eV. HSE06 wasn't run in that cell, and its energies at those charges are given the same changes. Any other charge takes the change of the nearest one that was repeated.", "As the Fermi level rises through the gap, the defect's charge goes from +1 to 0. (+1/0) is shallow: no deeper state of its electron was found, and a hydrogen-like model with a calculated band mass of 0.28 free-electron masses binds it by roughly 0.022 eV. No negative state was found to be stable in the gap.", "Counting from the valence-band top, the study from r²SCAN's energies, in the same gap, has (+1/0) shallow, about 0.022 eV from the conduction-band bottom by a hydrogen-like model.", "At a charge of +1, it has 4 Si at 2.59 Å and 6 Ge at 2.87 Å.", "In HSE06 some of the charge is in a band at a charge of 0, so that state is left out.", "The defect's own relaxation in HSE06 gained 0.00 eV at +1.", "These further numbers aren't settled. A state at a charge of 0 isn't counted, since some of the charge is in a band. If it is counted, then by HSE06's own states, at +1 and 0, (+1/0) lies 0.15 eV inside the conduction band. The energy of so spread an electron depends on the cell. At its one k-point, the perfect crystal's lowest empty level lies 0.46 eV above the conduction-band bottom, and the electron gains up to 0.11 eV by exchange with itself.", "A shallow level's depth isn't the hybrid's own, since the model takes the mass and permittivity that the study in r²SCAN used."], "on DD-RSH-CAM": ["Our DFT code then relaxed the perfect cell and two of the defect's structures in DD-RSH-CAM, on the same lattice. The perfect cell's atoms hardly moved. The valence-band top is the perfect cell's highest level, moved by DD-RSH-CAM's step from its k-point to the true top, and the gap of 1.0 eV is DD-RSH-CAM's by our DFT code. DD-RSH-CAM's share of exact exchange falls from 100% at short range to 8% at long range, which is the inverse of the crystal's electronic permittivity, and is half way between at 0.4 Å.", "At each structure's end our DFT code searched for a lower electronic state, with the net spin free. The atoms were held in that search, so it can miss a state that is lower only once they have moved. For the states that count it found none more than 0.03 eV lower.", "With r²SCAN, VASP also relaxed the states that are stable or nearly so in a larger supercell, of 128 atoms whose images lie 15.7 Å apart, and corrected them likewise. That changed their energies by −0.09 eV at +1. In that cell they and the perfect crystal were last relaxed with four k-points in place of one, which by itself changed their energies by up to 0.01 eV. DD-RSH-CAM wasn't run in that cell, and its energies at those charges are given the same changes. Any other charge takes the change of the nearest one that was repeated.", "As the Fermi level rises through the gap, the defect's charge goes from +1 to 0. (+1/0) is shallow: no deeper state of its electron was found, and a hydrogen-like model with a calculated band mass of 0.28 free-electron masses binds it by roughly 0.022 eV. No negative state was found to be stable in the gap.", "Counting from the valence-band top, the study from r²SCAN's energies, in HSE06's gap of 1.1 eV, has (+1/0) shallow, about 0.022 eV from the conduction-band bottom by a hydrogen-like model.", "At a charge of +1, it has 4 Si at 2.60 Å and 6 Ge at 2.86 Å.", "In DD-RSH-CAM some of the charge is in a band at a charge of 0, so that state is left out.", "The defect's own relaxation in DD-RSH-CAM gained 0.00 eV at +1.", "These further numbers aren't settled. A state at a charge of 0 isn't counted, since some of the charge is in a band. If it is counted, then by DD-RSH-CAM's own states, at +1 and 0, (+1/0) lies 0.10 eV inside the conduction band. The energy of so spread an electron depends on the cell. At its one k-point, the perfect crystal's lowest empty level lies 0.44 eV above the conduction-band bottom, and the electron gains up to 0.14 eV by exchange with itself.", "A shallow level's depth isn't the hybrid's own, since the model takes the mass and permittivity that the study in r²SCAN used."]}, "run_times": ["HSE06 single point, with a search for lower states, in our DFT code (54 atoms): 113 s on 8 vCPUs (AMD EPYC).", "HSE06 relaxation, with a search for lower states, in our DFT code (54 atoms): 66 s on 8 vCPUs (AMD EPYC).", "HSE06 band edges of the host in our DFT code (2 atoms): 5 s on 16 vCPUs (AMD EPYC).", "HSE06 relaxation, with a search for lower states, in our DFT code, 2 runs (55 atoms): 13 to 21 s each on one H200.", "DD-RSH-CAM single point, with a search for lower states, in our DFT code (54 atoms): 104 s on 8 vCPUs (AMD EPYC).", "DD-RSH-CAM relaxation, with a search for lower states, in our DFT code (54 atoms): 64 s on 8 vCPUs (AMD EPYC).", "DD-RSH-CAM band edges of the host in our DFT code (2 atoms): 7 s on 16 vCPUs (AMD EPYC).", "DD-RSH-CAM relaxation, with a search for lower states, in our DFT code (55 atoms): 19 s on one H100.", "DD-RSH-CAM relaxation, with a search for lower states, in our DFT code (55 atoms): 22 s on one H200.", "HSE06 single point of a reference in our DFT code (1 atoms): 9 s on 8 vCPUs (AMD EPYC).", "r²SCAN single point, with a search for lower states, in our DFT code, 2 runs (54 to 55 atoms): 35 to 54 s each on 8 vCPUs (AMD EPYC).", "r²SCAN single point of a reference in our DFT code (1 atoms): 6 s on 8 vCPUs (AMD EPYC)."]}